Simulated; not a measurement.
{"what": "The least recoil energy that knocks O off a surface, as in sputtering and in the ion step of plasma atomic layer etching", "surface": "bare Ru(0001), then modified (added O: 3 in the cell, or 4.0 per nm²)", "kick": "It's given to the O atom, along the outward normal.", "series": "Other records change the material, its ending, the modifier, its coverage, the kicked atoms or the angle.", "method": "Born–Oppenheimer molecular dynamics in plane-wave PAW DFT, with r²SCAN in VASP, a cutoff of 400 eV and no dipole correction. It has a shifted 2×2 mesh, Gaussian smearing of 0.2 eV, whose free energy it follows, and the PAW files O and Ru.", "search": "The kicked atoms are given one common velocity, and the rest start still, at 0 K. Velocity Verlet moves them on VASP's forces, with no thermostat and a time step that keeps each move under about 0.1 Å. As bonds stretch, the electrons are solved again from spin-polarised starts, and a lower state is taken. A trial near the threshold then goes back to about where that state became the lower. The energy that it still gains is added to the outward motion of the kicked atoms and their ligands. A trial ends once the leading atom has turned back, or has come clear, with whatever it carries, by 2.5 Å more than the covalent radii's sum and at least 4 Å, or by 0.8 Å less once it's over the whole slab and pulled by under 0.2 eV/Å. One that does neither in 1.6 ps or 700 steps, or that nears the slab's next image, counts as not leaving. One that is clear counts as leaving if it has energy to spare. That is its kinetic energy along the normal, less the binding that remains and the numerical drift of the total energy, of which a hot molecule, or one with atoms that weren't kicked, is charged only its rise's share. The binding comes from the slab and the fragment calculated apart, each neutral and as it stands. Kicks are tried until one that takes it off and one that doesn't lie within 6%. That assumes that a stronger kick never does less, which can fail where the atom runs into others or can take them with it. Where that seemed likely, a weaker kick was tried too.", "limits": "This is one site and one direction, and counts only the first flight. What leaves is taken to be neutral, and the electrons stay in their lowest state that was found. Their total spin is free to change, which a real flight may be too quick for, and would then cost more. There are no vibrations, which would spread the threshold, and no spin–orbit coupling, which would lower it for a heavy open-shell atom. It isn't the ion energy at which sputtering begins, since an ion passes on only part of its energy, and that has to be turned outwards.", "check_against_measurements": "Three thresholds in r²SCAN were checked against electron-beam damage. A threshold's largest part is the energy to free an atom, which was checked by 24 elements' cohesive energies, without zero-point or spin–orbit terms. In r²SCAN those are a mean of 0.36 eV (6%) off, and the differences between elements 0.51 eV (25%), of which 94% have the right sign. The three thresholds meet the marks that were set beforehand, but those differences miss theirs, of 20%, so a comparison between elemental solids is rough. Its bonds to other elements weren't checked.", "slab": "Ru₆₀O₃, over 76 Å². The slab was cut from the bulk crystal, with 5 atomic layers. The lowest 2 are held at the bulk's places. The modified layer is the lowest, in r²SCAN+rVV10 in our DFT code, of those that learned potentials proposed after 8,680 trial structures. A plasma leaves a layer that is less ordered, and often thicker. Its lattice is r²SCAN+rVV10's, from our DFT code. Its free atoms were relaxed in r²SCAN in VASP, to a largest force of 0.03 eV/Å.", "threshold_in_r²SCAN": {"eV": 6.29, "between_eV": [6.135, 6.472], "found": "where the spare energy vanishes, by interpolation", "the_O_leaves_just_above_it_as": "O", "ratio_to_the_frozen_removal_energy": 1.03}, "the_kicked_atoms": {"about": "In r²SCAN, before the kick. Bonds are judged by distance, up to 1.25 times the covalent radii's sum, but none is counted between a compound's cations, and only one for an H on a non-metal. Bader's charges scatter by about 0.1 e between like atoms.", "kicked_mass_Da": 16.0, "depth_of_the_O_under_the_highest_atom_Å": 0.0, "bonds_to_the_rest_Å": {"O–Ru": [2.0, 2.0, 2.02]}, "Bader_charges_e": {"the_kicked_O": -0.87, "mean_of_the_atoms_that_hold_it": {"Ru": 0.23}}}, "frozen_removal_energy": {"about": "The energy to take the kicked atoms far away with every atom frozen, theirs and the slab's, as single points on the r²SCAN structure. The slab and the free atoms are each neutral, and each the lowest that a few starting spins led to. The other methods start from r²SCAN's electronic states, and only rVV10 has long-range dispersion. Nothing relaxes, so it's more than a desorption energy.", "eV": {"r²SCAN": 6.13, "r²SCAN+rVV10": 6.25, "PBEsol": 6.84, "RPBE": 5.68}, "the_methods": "agree that it costs energy", "spread_eV": 1.15, "spread_%_of_r²SCAN's": 18.8, "moments_in_r²SCAN_μB": {"free O": 2, "the slab that is left": 0.04}}, "trials_in_r²SCAN": [{"kick_eV": 6.135, "outcome": "O comes clear, but would fall back", "after_fs": 100, "steps_calculated": 48, "highest_rise_Å": 2.73, "kinetic_energy_along_the_normal_eV": 0.05, "binding_that_remains_eV": 0.15, "spare_eV": -0.16, "gained_by_changes_of_spin_state_eV": 0.11, "drift_of_the_total_energy_%_of_the_kick": 1.0}, {"kick_eV": 6.472, "outcome": "O leaves", "after_fs": 73, "steps_calculated": 39, "highest_rise_Å": 2.67, "kinetic_energy_along_the_normal_eV": 0.21, "binding_that_remains_eV": 0.18, "spare_eV": 0.19, "drift_of_the_total_energy_%_of_the_kick": -2.5}, {"kick_eV": 8.888, "outcome": "O leaves", "after_fs": 40, "steps_calculated": 32, "highest_rise_Å": 2.85, "kinetic_energy_along_the_normal_eV": 2.87, "binding_that_remains_eV": 0.13, "spare_eV": 2.65, "gained_by_changes_of_spin_state_eV": 0.38, "drift_of_the_total_energy_%_of_the_kick": 0.9}], "the_slowest_flight_that_left": {"about": "In r²SCAN, after the kick of 6.472 eV. The rise, the kinetic energy and the pull are along the normal, for the centre of mass of the kicked atoms with any ligands that hung on them, less any that have broken away. Their moment is that within the PAW spheres, which hold only part of it.", "columns": ["fs", "rise_Å", "kinetic_energy_eV", "the_cell's_potential_energy_eV", "pull_back_eV_per_Å", "moment_μB"], "rows": [[6.33, 0.53, 4.99, 1.49, 4.51, 0.0], [14.24, 1.06, 2.54, 3.9, 4.44, 0.0], [25.95, 1.58, 1.07, 5.3, 1.76, 1.17], [40.03, 2.01, 0.55, 5.76, 1.03, 1.39], [64.03, 2.52, 0.26, 5.88, 0.45, 1.43]], "hardest_pull_eV_per_Å": 4.78, "at_a_rise_of_Å": 0.8, "as_O_comes_clear": {"angle_from_the_normal_deg": 5, "kinetic_energy_of_its_sideways_motion_eV": 0.0, "kinetic_energy_of_the_slab_eV": 0.16, "largest_move_of_an_atom_of_the_slab_Å": 0.13}}, "least_energy_of_a_particle_that_could_give_the_kick": {"about": "By the kinematics of one elastic head-on collision, from the r²SCAN threshold. They hold only for one direct hit from behind the atom, as by an electron that has crossed a thin foil, and aren't thresholds for a plasma's ions.", "an_ion_eV": {"He": 9.82, "Ne": 6.37, "Ar": 7.7, "Kr": 11.7, "Xe": 16.2}, "an_electron_keV": 44.0}, "tests_of_the_method": {"The frozen removal energy in r²SCAN on a shifted 4×4 mesh": {"eV": 6.14, "difference_eV": 0.01, "difference_%": 0.1}}, "structure": {"about": "In Å, with atoms counted from 0.", "cell": [[9.343, 0.0, 0.0], [-4.671, 8.091, 0.0], [0.0, 0.0, 23.6]], "symbols": ["Ru", "Ru", "Ru", "Ru", "Ru", "Ru", "Ru", "Ru", "Ru", "Ru", "Ru", "Ru", "Ru", "Ru", "Ru", "Ru", "Ru", "Ru", "Ru", "Ru", "Ru", "Ru", "Ru", "Ru", "Ru", "Ru", "Ru", "Ru", "Ru", "Ru", "Ru", "Ru", "Ru", "Ru", "Ru", "Ru", "O", "Ru", "Ru", "Ru", "Ru", "Ru", "Ru", "Ru", "Ru", "Ru", "Ru", "Ru", "Ru", "Ru", "Ru", "Ru", "Ru", "Ru", "Ru", "Ru", "Ru", "Ru", "Ru", "Ru", "Ru", "O", "O"], "positions": [[-1.557, 5.394, 2.0], [3.114, 0.0, 2.0], [0.779, 1.348, 2.0], [0.779, 4.045, 2.0], [0.779, 6.742, 2.0], [3.114, 2.697, 2.0], [3.114, 5.394, 2.0], [7.786, 0.0, 2.0], [5.45, 1.348, 2.0], [5.45, 4.045, 2.0], [-3.893, 6.742, 2.0], [-1.557, 2.697, 2.0], [-0.779, 4.045, 4.126], [-0.779, 6.742, 4.126], [1.557, 0.0, 4.126], [1.557, 2.697, 4.126], [1.557, 5.394, 4.126], [3.893, 1.348, 4.126], [3.893, 4.045, 4.126], [3.893, 6.742, 4.126], [6.228, 0.0, 4.126], [6.228, 2.697, 4.126], [-3.114, 5.394, 4.126], [-0.779, 1.348, 4.126], [-1.559, 5.391, 6.223], [3.111, -0.004, 6.254], [0.777, 1.343, 6.253], [0.772, 4.034, 6.26], [-0.766, 4.023, 8.426], [-0.765, 6.766, 8.429], [1.559, 0.004, 8.364], [1.531, 2.697, 8.426], [-1.561, 5.387, 10.421], [3.215, -0.008, 10.525], [0.721, 1.432, 10.525], [0.728, 3.958, 10.531], [1.565, 5.407, 11.66], [3.113, 2.694, 6.223], [7.782, -2.701, 6.254], [5.448, -1.354, 6.253], [5.444, 1.337, 6.26], [3.906, 1.326, 8.426], [3.907, 4.069, 8.429], [6.231, -2.693, 8.364], [6.202, 0.0, 8.426], [3.11, 2.69, 10.421], [7.887, -2.705, 10.525], [5.392, -1.265, 10.525], [5.399, 1.261, 10.531], [7.784, -0.003, 6.223], [12.453, -5.398, 6.254], [10.119, -4.051, 6.253], [10.115, -1.36, 6.26], [8.577, -1.371, 8.426], [8.578, 1.372, 8.429], [10.902, -5.39, 8.364], [10.874, -2.697, 8.426], [7.782, -0.007, 10.421], [12.558, -5.402, 10.525], [10.064, -3.962, 10.525], [10.071, -1.436, 10.531], [10.907, -5.381, 11.66], [1.565, 0.013, 11.66]], "held_atoms": [0, 1, 2, 3, 4, 5, 6, 7, 8, 9, 10, 11, 12, 13, 14, 15, 16, 17, 18, 19, 20, 21, 22, 23], "kicked_atoms": [36], "direction_of_the_kick": [0, 0, 1], "moves_of_over_0.2_Å_by_the_end_of_the_trial_at_6.472_eV": {"O 36": [0.03, 0.06, 2.67]}}, "run_times": ["r²SCAN relaxation in VASP (63 atoms): 1,521 s on 32 vCPUs (AMD EPYC).", "single point in VASP (r²SCAN), 7 runs (62 to 63 atoms): 381 to 881 s each on 32 vCPUs (AMD EPYC, Intel Xeon).", "single points of a free atom or molecule in VASP, in several spin states (r²SCAN) (1 atoms): 37 s on 16 vCPUs (AMD EPYC).", "a leg of a r²SCAN trajectory in VASP, 8 runs (63 atoms): 2,883 to 5,407 s each on 32 vCPUs (AMD EPYC, Intel Xeon).", "single points in VASP (r²SCAN, r²SCAN+rVV10, PBEsol, RPBE), 2 runs (62 to 63 atoms): 297 to 327 s each on 32 vCPUs (AMD EPYC, Intel Xeon).", "single points of a free atom or molecule in VASP, in several spin states (r²SCAN, r²SCAN+rVV10, PBEsol, RPBE) (1 atoms): 45 s on 16 vCPUs (AMD EPYC).", "r²SCAN single point in VASP, with Bader's charges by critic2 (63 atoms): 325 s on 32 vCPUs (Intel Xeon)."]}